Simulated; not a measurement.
{"formula": "K4Ce3ScS8", "space_group": "R-3m", "property": "relaxed structure and formation energy", "method": {"name": "r²SCAN+rVV10", "program": "dft"}, "notes": ["A learned potential took the relaxation's first steps, and DFT finished it. No distortion of lower symmetry was looked for, except any that an order of spins or orbitals brings, so the crystal may be unstable against one.", "The hull is built from a list of measured and predicted phases of these elements, in the same method. Most of those were relaxed by a learned potential and then loosely by DFT, which in a few left the potential's cell as it was.", "In our tests the cohesive energies of 22 transition metals missed by 0.4 eV per atom on average, and a compound carries its elements' errors in proportion.", "A label such as K1 counts that element's sites, in the structure's order.", "The formation energy is relative to bcc K, fcc Ce, hcp Sc (ferromagnetic in r²SCAN+rVV10, unlike the real metal; the moments lower that metal by about 40 meV per Sc atom) and orthorhombic S₈.", "Our list of phases has no other structure of this formula, so none was compared.", "r²SCAN leaves the 4f electron of trivalent Ce at the Fermi level, which can make an insulator a metal. A partly filled 4f shell has several states in r²SCAN, and a calculation can end in one that is up to 0.1 eV per atom above the lowest.", "Beside the open 4f shell of trivalent Ce, Eu or Yb, the gap in r²SCAN+rVV10 usually opens at the 4f levels, and was 4 to 8 times too narrow in our tests on five oxides.", "r²SCAN+rVV10 can choose the wrong magnetic order, or give one to a crystal that really has none.", "The moment on Ce is the spin alone, without the orbital moment, which opposes the spin and is usually larger."], "caution": "Some of these results are doubtful; see the notes after them.", "structure": {"cell": {"a": 8.238, "c": 21.785}, "sites": [["K", "3a", 0, 0, 0], ["K", "9e", 0.5, 0, 0], ["Ce", "9d", 0.5, 0, 0.5], ["Sc", "3b", 0, 0, 0.5], ["S", "6c", 0, 0, 0.2378], ["S", "18h", 0.1567, 0.8433, 0.5678]], "relaxed_in": "r²SCAN+rVV10", "before_relaxation": {"source": "a calculated one from the Alexandria database", "space_group": "R-3m", "cell": {"a": 8.243, "c": 22.065}, "sites": [["K", "3a", 0, 0, 0], ["K", "9e", 0.5, 0, 0], ["Ce", "9d", 0.5, 0, 0.5], ["Sc", "3b", 0, 0, 0.5], ["S", "6c", 0, 0, 0.2365], ["S", "18h", 0.1582, 0.8418, 0.5666]]}}, "values": {"formation_energy_eV_per_atom": -2.097, "energy_above_hull_meV_per_atom": 25, "cohesive_energy_eV_per_atom": 4.94, "band_gap_eV": 0.53, "density_g_per_cm3": 3.42, "volume_Å3_per_atom": 26.68, "magnetic_order": "ferrimagnetic", "kind_of_order_is_decided_in_this_method": false, "net_moment_μB_per_formula_unit": 1.0, "dimensions_of_bonding": 3, "is_polar": false, "nearest_neighbours_Å": {"Sc–S": 2.68, "Ce–S": 2.84, "K–S": 3.16}, "neighbours": {"K1": "6 S at 3.32 Å [KS₆ octahedron, angles 82 to 98°]", "K2": "6 S at 3.16 Å [KS₆ octahedron, angles 76 to 104°]", "Ce": "6 S (2 at 2.84 and 4 at 2.86 Å) [CeS₆ octahedron, angles 81 to 99°]", "Sc": "6 S at 2.68 Å [ScS₆ octahedron]", "S1": "3 Ce at 2.84 Å and 3 K at 3.16 Å", "S2": "1 Sc at 2.68 Å, 2 Ce at 2.86 Å and 3 K (2 at 3.16 and 1 at 3.32 Å)"}, "lowest_mixture_of_other_formulas": [{"formula": "KCeS2", "space_group": "R-3m", "share_of_atoms": 0.75, "formation_energy_eV_per_atom": -2.144, "structure_is_from": "the Materials Project"}, {"formula": "KScS2", "space_group": "R-3m", "share_of_atoms": 0.25, "formation_energy_eV_per_atom": -2.056}], "energy_above_that_mixture_meV_per_atom": 25}, "notes_on_the_results": {"notes": ["Through its 6 S, Ce shares edges with 4 Ce and 2 Sc. Through its 6 S, Sc shares edges with 6 Ce. That count leaves out K.", "The magnetic order is undecided, since the lowest states are too close to rank with confidence.", "The magnetic order is in doubt, since the runs that ranked the orders may have filled the orbitals differently.", "Whether the band gap is direct is left open, since the calculated cell is nearly 4 copies of a smaller one, whose bands it folds together."], "on_the_method": {"known_error": "On compounds with a large volume per atom in our tests, it missed measured formation enthalpies by 0.06 eV per atom and volumes by 1.7% on average. Its competing phases and elements may have used any of our builds. Put on one zero, their energies agreed within 0.13 meV per atom in nine of ten, but about one magnetic run in fifty ended in another state."}}, "run_times": {"relaxation_and_ground_state": ["The learned potential PET-MAD, first guess at the structure, which DFT may not use (16 atoms): 14 s on 4 vCPUs (AMD EPYC).", "r²SCAN+rVV10 single point, 3 runs (16 atoms, spin-polarised): from 2.2 min (3×3×3 k-mesh) to 2.8 min (50 k-points, light settings) on 4 vCPUs (Intel Xeon), summing to 7.3 min.", "r²SCAN+rVV10 single point, 9 runs (spin-polarised): from 47 s (16 atoms, 3×3×3 k-mesh, light settings) to 10 min (32 atoms, 64 k-points) on 16 vCPUs (Intel Xeon), summing to 25 min.", "r²SCAN+rVV10 relaxation (16 atoms, 4×4×4 k-mesh, spin-polarised, 5 steps): 3.7 min on 16 vCPUs (Intel Xeon).", "r²SCAN+rVV10 single point (16 atoms, 3×3×3 k-mesh, light settings): 12 s on 4 vCPUs (Intel Xeon).", "r²SCAN+rVV10 single point with band energies, 2 runs (16 atoms, 128 k-points, spin-polarised): 1.9 min (bands at 27 k-points) and 3.4 min (bands at 113 k-points) on 16 vCPUs (Intel Xeon).", "Together these used 9.7 vCPU-hours."]}}